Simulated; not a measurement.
{"formula": "NbFeNi2", "space_group": "I4/mmm", "property": "magnetic ground state among collinear orders", "method": {"name": "r²SCAN", "program": "dft", "known_error": "On metals of V to Ni other than oxides and halides in our tests, it told rightly whether a magnet has a net moment or is an antiferromagnet in 82 of 96, made strong magnets' net moments 14% too large on average, and gave moments to 13 of 22 that have no magnetic order. Its competing phases and elements may have used any of our builds. Put on one zero, their energies agreed within 0.13 meV per atom in nine of ten, but about one magnetic run in fifty ended in another state."}, "notes": ["The moments are spins alone, and a site's is that within a sphere whose radius is about 0.4 of its atom's shortest bond.", "Moments that are too large can reverse the polarisation's sign, as they do in iron.", "r²SCAN puts the magnetic metals Cr, Fe and Co too low in energy beside many of their compounds, so one that has been made can seem unstable, most of all where that element is among its competing phases.", "In our tests r²SCAN made most magnetic metals' net moments too large, a few by over half. A weak moment can be several times too large, and even a large one may not be real."], "caution": "Some of these results are doubtful; see the notes after them.", "structure": {"cell": {"a": 3.651, "c": 7.463}, "sites": [["Nb", "2a", 0, 0, 0], ["Fe", "2b", 0, 0, 0.5], ["Ni", "4d", 0, 0.5, 0.25]], "relaxed_in": "r²SCAN", "starting_structure": "a calculated one from the Alexandria database"}, "values": {"magnetic_order": "ferromagnetic", "kind_of_order_is_decided_in_this_method": true, "net_moment_μB_per_formula_unit": 2.2, "magnetisation_T": 0.52, "site_moments_μB": {"Nb": -0.36, "Fe": 2.51, "Ni": 0.17}, "spin_polarisation_at_fermi_level_percent": -45, "list_of_orders": [{"order": "parallel spins", "energy_meV_per_magnetic_atom": 0}, {"order": "spins opposed in none of the Fe–Fe pairs at 3.65 Å and half at 4.54 Å", "energy_meV_per_magnetic_atom": 54}, {"order": "spins opposed in half of the Fe–Fe pairs at 3.65 Å and 1/4 at 4.54 Å", "energy_meV_per_magnetic_atom": 88}, {"order": "spins opposed in none of the Fe–Fe pairs at 3.65 Å and all at 4.54 Å", "energy_meV_per_magnetic_atom": 105}, {"order": "spins opposed in all of the Fe–Fe pairs at 3.65 Å and half at 4.54 Å", "energy_meV_per_magnetic_atom": 194}]}, "ground_state": {"method": "r²SCAN", "program": "dft", "energy_above_hull_meV_per_atom": 70}, "notes_on_the_results": {"notes": ["By their coarse meshes of k-points, the list's energies can be several meV off.", "The polarisation is averaged over about 0.1 eV, and is negative since it favours the minority spin.", "The opposed moments on Nb are too small to count in the order's name, and over 0.5 μB they would make it ferrimagnetic.", "This is the lowest state found from ten collinear starts. The list's distances and energies, per Fe, are from rougher runs with fewer k-points, on the structure relaxed from parallel spins. With the two compared states relaxed and with the full k-points, the best other state of short period (spins opposed in none of the pairs at 3.65 Å and all at 4.54 Å) lies 97 meV per Fe higher. An order that turns over less often, as with two layers up and two down, or unevenly, as with one spin in four, lies closer to parallel spins, at +49 meV per Fe with the full k-points, but isn't counted as the best other state. At least one more order whose period is longer than the shortest in its direction lies closer too, and isn't counted either. The list leaves out further states, from +164 up."]}}